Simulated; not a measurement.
{"formula": "NiMoO4", "space_group": "P2/c", "property": "core-level shift in X-ray photoemission", "of": {"line": "Ni 2p", "reference": "NiAl, in space group 221"}, "method": {"name": "r²SCAN without a U or spin–orbit coupling, with a core electron taken out of one atom in a supercell of 96 atoms, and the valence electrons relaxed (ΔSCF). Our own script subtracts the reference crystal's result", "program": "VASP 6.6.1, with our DFT code and pydefect 0.10.1 for a charged supercell's images", "known_error": "Our only tests on magnets were ten lines of Fe, Co, Ni, NiO, Co₃Sn₂S₂, CuBi₂O₄ and VN (to which r²SCAN gives moments), of which divalent Cu's lay 1.5 eV below the measured one, and the others from 0.7 below to 0.4 above, while in ionic oxides without moments most lines were about 1 eV too high."}, "notes": ["The hole leaves the supercell charged. The screening part includes a correction of +0.33 eV for its periodic images, with the electrons' permittivity of 5.8 to 6.9 that our DFT code gives in PBEsol+U.", "Counted from the valence band's top, as the known error's measurements of such crystals are too, a shift tells as much of that top as of the atom's charge. Counted from the Fermi level, as most spectra are, the line would lie higher by up to that top's real distance from the conduction band. The top is r²SCAN's, whose error differs between kinds of state, so a small shift between two crystals with unlike tops may be the functional's.", "A positive shift is a higher binding energy than the reference's. The initial-state part is from the level's depth in the ground state, and the screening part is positive where the hole is screened less well than in the reference. Satellites, vibrations and surfaces are left out.", "The level's depth is from the crystal's own cell, and the screening part from two runs of the supercell with the same settings, with the hole and without. There the hole's atom is a species of its own, and the others may have softer PAW files.", "The reference was calculated at its measured structure.", "The remaining notes are on the crystal's structure and ground state.", "In our tests on oxides of divalent Mn or Ni, the gap in r²SCAN with a U was mostly too narrow, by up to 1.8 eV.", "r²SCAN+U can choose the wrong magnetic order, or give one to a crystal that really has none."], "structure": {"cell": {"a": 4.603, "b": 5.687, "c": 4.871, "beta": 90.77}, "sites": [["Ni", "2e", 0, 0.1611, 0.25], ["Mo", "2f", 0.5, 0.6862, 0.25], ["O", "4g", 0.2425, 0.122, 0.9056], ["O", "4g", 0.2798, 0.3922, 0.4341]], "relaxed_in": "r²SCAN+U (U = 2.4 eV on Ni and 2.7 eV on Mo)", "starting_structure": "a calculated one from the Materials Project"}, "values": {"binding_energy_from_the_valence_band_top_eV": 853.27, "binding_energy_shift_eV": 0.47, "initial_state_part_eV": -0.66, "screening_part_eV": 1.13, "counted_from": "the valence band's top", "reference_counted_from": "the Fermi level"}, "ground_state": {"method": "r²SCAN+U", "program": "our DFT code", "energy_above_hull_meV_per_atom": 0, "magnetic_order": "antiferromagnetic"}, "notes_on_the_results": {"notes": ["The spins were started in the crystal's antiferromagnetic order, but without its U. The reference, NiAl, is calculated with no moments allowed, so any shift includes what the moments themselves do. The calculated moment on Ni, if it is real, would split the line into a multiplet. That is left out, since the level is averaged over both spins, so a spectrum's tallest peak may lie elsewhere. The hole changes its atom's valence moment from 1.6 to 0.8 μB. A real line then has satellites, and this is the energy of its best screened part."]}, "run_times": {"this_property": ["Our DFT code, PBEsol+U DFPT permittivity and Born charges with their ground state (24 atoms, 72 k-points, further k-points of its own for the field's response, spin-polarised): 83 s on 16 vCPUs (AMD EPYC).", "pydefect, image-charge correction: 2 s on 4 vCPUs (AMD EPYC).", "Its runs, timed or not, include those on its reference."]}}